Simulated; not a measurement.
{"material": "Pm-3m FeNi₃(110) on P-3m1 PtTe₂(0001)", "family": "joints between two conductors", "design": {"substrate": "PtTe2", "film": "FeNi3", "fit": 1}, "method": "One abrupt interface between two stoichiometric slabs in vacuum, at 0 K, with the film strained to the substrate. Indices are on the axes of each space group's standard setting. Each crystal was relaxed beforehand in r²SCAN+rVV10 in VASP. The learned potential PET-MAD ranked its faces and endings, and with D3 chose the arrangement, and but for magnetic metals and some other magnets set the film's thinning and inner displacements and each slab's far face, which DFT holds as they are. r²SCAN+rVV10 in our DFT code (PAW, 480 eV, dipole correction) relaxed up to 6 Å on each side of the interface, and the same atoms of each slab alone, for up to three pairs of endings. The values are those of the pair with the highest work of separation less the cost of its two cuts, which is the potential's less what the bare slabs gain in DFT.", "check_against_measurements": {"summary": "The works were compared with published values for 30 pairs. The 6 pairs of solid elements, whose values rest on estimated surface energies, were 0.27 J/m² off (root mean square), but the 24 of a metal on a carbide, nitride or boride, mostly measured as liquid drops and then raised by 28% (the median by which the solid metals' calculated surface energies exceed their liquids' measured surface tensions), were 1.3 J/m² too high on average, and their differences hardly beat predicting none (1.15 against 1.26 J/m²). The work functions of 41 faces, nearly all of elements, were 0.31 eV off, and 0.11 eV too low on average. Works between other compounds, and the distance, are unchecked. About a fifth of the library was added after this comparison: most of its magnets, ordered alloys and semimetals, every crystal of over 24 atoms, and those with Pr, Nd or a noble gas.", "properties": {"work of separation": {"bar": "missed, with an error in a change of 1.18 J/m², against a bar of 0.45 and 1.44 for predicting no change", "least_change_taken_as_resolved": "1.45 J/m²"}, "contact potential": {"bar": "missed, with an error in a change of 0.41 eV, against a bar of 0.30 and 0.82 for predicting no change", "least_change_taken_as_resolved": "0.45 eV"}}}, "warnings": ["Nothing tests how far the two crystals would react in time, or whether this interface could be grown. Other faces, endings or oxygen contents can give very different values."], "substrate": {"formula": "PtTe2", "space_group": "P-3m1", "lattice_lengths_A": [4.042, 4.042, 5.304], "face": "(0001)", "cells_in_the_ending": 1, "outer_planes_before_relaxing": "Te, Pt at 1.4 Å, Te at 2.7 Å", "on_the_relaxed_bare_face": "each element's outermost atom lies at a depth of 0.0 Å for Te and 1.4 Å for Pt", "bare_work_function_eV": 4.49}, "film": {"formula": "FeNi3", "space_group": "Pm-3m", "lattice_lengths_A": [3.505, 3.505, 3.505], "face": "(110)", "cells_in_the_ending": 1, "outer_planes_before_relaxing": "Ni₂, FeNi at 1.2 Å, Ni₂ at 2.5 Å", "on_the_relaxed_bare_face": "each element's outermost atom lies at a depth of 0.0 Å for Ni and 1.1 Å for Fe", "note": "The lattice lengths are the unstrained crystal's, and the bare levels the strained film's.", "bare_work_function_eV": 4.35}, "fit": "4 cells of FeNi₃(110) on 5 of PtTe₂(0001), with [001] along [1-100], in 70.8 Å² and 125 atoms; the film is strained by +1.9% and −0.1% in the plane and −1.0% along its normal", "values": {"work_of_separation_J_per_m2": 2.12, "shortest_distance_across_A": 2.48, "contact_potential_eV": -0.13}, "standard_errors": {}, "definitions": {"work_of_separation_J_per_m2": "The energy to part the interface into two relaxed slabs, with the film still strained.", "shortest_distance_across_A": "The shortest distance between an atom of the substrate and one of the film.", "contact_potential_eV": "The film's work function less the substrate's, on the bare faces that join."}, "search": ["the learned potential PET-MAD, with D3's dispersion, relaxed 32 placings of 2 pairs of endings, and has a work of separation of 2.38 J/m² for this one", "PtTe₂ ends, before relaxing and in one cell of its face, in Te, Pt at 1.4 Å, Te at 2.7 Å", "FeNi₃ ends, before relaxing and in one cell of its face, in Ni₂, FeNi at 1.2 Å, Ni₂ at 2.5 Å", "the potential has no spin, and was given Cr in place of Fe", "in the search, ferromagnetic FeNi₃ kept its bulk's structure throughout"], "other_endings": ["in the same DFT with FeNi₃ ending in FeNi, Ni₂ at 1.2 Å, FeNi at 2.5 Å, which ranks 0.37 J/m² behind: contact potential −0.40 eV and work of separation 1.72 J/m², with a bare work function of 4.08 eV for FeNi₃ and Ni–Te nearest across (its joined cell's furthest atom, of Te, moved 0.21 Å)"], "bonding": "shortest distance across 2.48 Å (Ni–Te, the film's atom first); contacts within 1.17 times their covalent radii and 0.7 Å of both atoms' shortest: Ni–Te 24.0 per nm² at 2.48–2.93 Å, Fe–Te 2.8 per nm² at 2.82 Å", "structure": {"cell_A": [[0.0, 7.002, 0.0], [-10.106, -3.501, 0.0], [0.0, 0.0, 40.32]], "symbols": "Te Pt Te Te Pt Te Te Pt Te Te Pt Te Te Pt Te Te Pt Te Te Pt Te Te Pt Te Te Pt Te Te Pt Te Te Pt Te Te Pt Te Te Pt Te Te Pt Te Te Pt Te Fe Ni Ni Ni Fe Ni Ni Ni Fe Ni Ni Ni Fe Ni Ni Ni Fe Ni Ni Ni Fe Ni Ni Ni Fe Ni Ni Ni Fe Ni Ni Ni Fe Ni Ni Ni Fe Ni Ni Ni Fe Ni Ni Ni Fe Ni Ni Ni Fe Ni Ni Ni Fe Ni Ni Ni Fe Ni Ni Ni Fe Ni Ni Ni Fe Ni Ni Ni Fe Ni Ni Ni Fe Ni Ni Ni Fe Ni Ni Ni", "substrate_atoms": 45, "positions_from_the_learned_potential_A": [[-6.07, 1.16, 7.09], [-8.09, -0.0, 8.47], [-8.09, 2.33, 9.83], [-6.06, 1.17, 12.48], [-8.08, -0.0, 13.84], [-8.08, 2.33, 15.21], [-6.02, 1.08, 17.76], [-8.09, -0.06, 19.01], [-8.07, 2.37, 20.44], [-2.03, 1.16, 7.09], [-4.05, -0.0, 8.47], [-4.05, 2.33, 9.83], [-2.02, 1.17, 12.48], [-4.04, -0.0, 13.84], [-4.04, 2.33, 15.21], [-2.05, 1.09, 17.76], [-4.04, -0.02, 19.22], [-4.04, 2.4, 20.64], [-4.05, 4.66, 7.09], [-6.07, 3.5, 8.47], [-6.07, -1.17, 9.83], [-4.04, 4.67, 12.48], [-6.06, 3.5, 13.84], [-6.06, -1.17, 15.21], [-4.04, 4.67, 17.83], [-6.05, 3.45, 19.06], [-6.18, -1.14, 20.63], [-8.09, -2.34, 7.09], [-0.0, 7.0, 8.47], [-0.0, 2.33, 9.83], [-8.08, -2.33, 12.48], [0.0, 0.0, 13.84], [-0.0, 2.33, 15.21], [-8.05, -2.4, 17.68], [-10.08, 3.44, 19.01], [-0.01, 2.37, 20.44], [-0.0, 4.66, 7.09], [-2.02, 3.5, 8.47], [-2.03, 5.83, 9.83], [-10.11, 1.17, 12.48], [-2.02, 3.5, 13.84], [-2.02, 5.83, 15.21], [-0.02, 4.6, 17.68], [-2.03, 3.45, 19.06], [-1.89, 5.86, 20.63], [-6.56, 2.35, 33.23], [-4.03, 2.35, 33.23], [-5.3, 0.6, 32.0], [-7.82, 0.6, 32.0], [-9.09, 2.35, 30.78], [-6.56, 2.35, 30.78], [-7.82, 0.6, 29.55], [-5.3, 0.6, 29.55], [-6.56, 2.35, 28.32], [-9.09, 2.35, 28.32], [-5.3, 0.6, 27.1], [-7.82, 0.6, 27.1], [-9.09, 2.35, 25.87], [-6.56, 2.35, 25.87], [-7.82, 0.6, 24.64], [-5.3, 0.6, 24.64], [-6.56, 2.35, 23.42], [-9.09, 2.35, 23.42], [-5.3, 0.6, 22.19], [-7.82, 0.6, 22.19], [-1.51, 2.35, 33.23], [-9.09, -1.15, 33.23], [-0.24, 0.6, 32.0], [-2.77, 0.6, 32.0], [-4.03, 2.35, 30.78], [-1.51, 2.35, 30.78], [-2.77, 0.6, 29.55], [-0.24, 0.6, 29.55], [-1.51, 2.35, 28.32], [-4.03, 2.35, 28.32], [-0.24, 0.6, 27.1], [-2.77, 0.6, 27.1], [-4.03, 2.35, 25.87], [-1.51, 2.35, 25.87], [-2.77, 0.6, 24.64], [-0.24, 0.6, 24.64], [-1.51, 2.35, 23.42], [-4.03, 2.35, 23.42], [-0.24, 0.6, 22.19], [-2.77, 0.6, 22.19], [-6.56, -1.15, 33.23], [-4.03, -1.15, 33.23], [-5.3, 4.1, 32.0], [-7.82, 4.1, 32.0], [-9.09, -1.15, 30.78], [-6.56, -1.15, 30.78], [-7.82, 4.1, 29.55], [-5.3, 4.1, 29.55], [-6.56, -1.15, 28.32], [-9.09, -1.15, 28.32], [-5.3, 4.1, 27.1], [-7.82, 4.1, 27.1], [-9.09, -1.15, 25.87], [-6.56, -1.15, 25.87], [-7.82, 4.1, 24.64], [-5.3, 4.1, 24.64], [-6.56, -1.15, 23.42], [-9.09, -1.15, 23.42], [-5.3, 4.1, 22.19], [-7.82, 4.1, 22.19], [-1.51, 5.85, 33.23], [-9.09, 2.35, 33.23], [-0.24, 4.1, 32.0], [-2.77, 4.1, 32.0], [-4.03, -1.15, 30.78], [-1.51, 5.85, 30.78], [-2.77, 4.1, 29.55], [-0.24, 4.1, 29.55], [-1.51, 5.85, 28.32], [-4.03, -1.15, 28.32], [-0.24, 4.1, 27.1], [-2.77, 4.1, 27.1], [-4.03, -1.15, 25.87], [-1.51, 5.85, 25.87], [-2.77, 4.1, 24.64], [-0.24, 4.1, 24.64], [-1.51, 5.85, 23.42], [-4.03, -1.15, 23.42], [-0.24, 4.1, 22.19], [-2.77, 4.1, 22.19]], "relaxed_positions_A": [[-6.07, 1.16, 7.09], [-8.09, -0.0, 8.47], [-8.09, 2.33, 9.83], [-6.06, 1.17, 12.48], [-8.08, 0.0, 13.84], [-8.08, 2.33, 15.21], [-6.04, 1.1, 17.76], [-8.1, -0.05, 19.01], [-8.08, 2.43, 20.5], [-2.03, 1.16, 7.09], [-4.05, -0.0, 8.47], [-4.05, 2.33, 9.83], [-2.02, 1.17, 12.48], [-4.04, 0.0, 13.84], [-4.04, 2.33, 15.21], [-2.04, 1.1, 17.76], [-4.04, -0.03, 19.15], [-4.04, 2.38, 20.66], [-4.05, 4.66, 7.09], [-6.07, 3.5, 8.47], [-6.07, -1.17, 9.83], [-4.04, 4.67, 12.48], [-6.06, 3.5, 13.84], [-6.06, -1.17, 15.21], [-4.04, 4.64, 17.79], [-6.05, 3.44, 19.06], [-6.15, -1.13, 20.62], [-8.09, -2.34, 7.09], [-0.0, 7.0, 8.47], [-0.0, 2.33, 9.83], [-8.08, -2.33, 12.48], [0.0, 0.0, 13.84], [0.0, 2.33, 15.21], [-8.07, -2.4, 17.69], [-10.09, 3.44, 19.01], [0.0, 2.43, 20.5], [-0.0, 4.66, 7.09], [-2.02, 3.5, 8.47], [-2.03, 5.83, 9.83], [-10.11, 1.17, 12.48], [-2.02, 3.5, 13.84], [-2.02, 5.83, 15.21], [-0.02, 4.61, 17.69], [-2.03, 3.44, 19.06], [-1.93, 5.87, 20.62], [-6.56, 2.34, 33.24], [-4.03, 2.34, 33.24], [-5.3, 0.59, 32.01], [-7.82, 0.59, 32.01], [-9.09, 2.34, 30.78], [-6.56, 2.34, 30.78], [-7.82, 0.59, 29.56], [-5.3, 0.59, 29.56], [-6.56, 2.34, 28.33], [-9.09, 2.34, 28.33], [-5.29, 0.59, 27.1], [-7.82, 0.59, 27.09], [-9.08, 2.34, 25.85], [-6.57, 2.34, 25.86], [-7.83, 0.58, 24.61], [-5.29, 0.6, 24.64], [-6.58, 2.32, 23.37], [-9.06, 2.34, 23.41], [-5.26, 0.61, 22.21], [-7.84, 0.55, 22.13], [-1.51, 2.34, 33.24], [-9.09, -1.16, 33.24], [-0.24, 0.59, 32.01], [-2.77, 0.59, 32.01], [-4.03, 2.34, 30.78], [-1.51, 2.34, 30.78], [-2.77, 0.59, 29.56], [-0.24, 0.59, 29.56], [-1.51, 2.34, 28.33], [-4.03, 2.34, 28.33], [-0.24, 0.59, 27.09], [-2.77, 0.59, 27.1], [-4.03, 2.35, 25.87], [-1.5, 2.34, 25.86], [-2.78, 0.6, 24.65], [-0.24, 0.58, 24.61], [-1.49, 2.33, 23.37], [-4.03, 2.35, 23.44], [-0.23, 0.55, 22.13], [-2.8, 0.62, 22.21], [-6.56, -1.16, 33.24], [-4.03, -1.16, 33.24], [-5.3, 4.09, 32.01], [-7.82, 4.09, 32.01], [-9.09, -1.16, 30.78], [-6.56, -1.16, 30.78], [-7.82, 4.09, 29.56], [-5.3, 4.09, 29.56], [-6.56, -1.16, 28.33], [-9.09, -1.16, 28.33], [-5.3, 4.09, 27.1], [-7.82, 4.09, 27.11], [-9.09, -1.16, 25.85], [-6.56, -1.15, 25.87], [-7.82, 4.1, 24.66], [-5.31, 4.08, 24.64], [-6.55, -1.15, 23.41], [-9.11, -1.16, 23.41], [-5.28, 4.08, 22.2], [-7.82, 4.14, 22.27], [-1.51, 5.84, 33.24], [-9.09, 2.34, 33.24], [-0.24, 4.09, 32.01], [-2.77, 4.09, 32.01], [-4.03, -1.16, 30.78], [-1.51, 5.84, 30.78], [-2.77, 4.09, 29.56], [-0.24, 4.09, 29.56], [-1.51, 5.84, 28.33], [-4.03, -1.16, 28.33], [-0.24, 4.09, 27.11], [-2.77, 4.09, 27.1], [-4.03, -1.17, 25.85], [-1.51, 5.85, 25.87], [-2.76, 4.08, 24.63], [-0.25, 4.1, 24.66], [-1.52, 5.86, 23.41], [-4.03, -1.17, 23.42], [-0.24, 4.14, 22.27], [-2.78, 4.08, 22.2]], "largest_force_eV_per_A": 0.05}, "run_times": ["structure search with the learned potential PET-MAD and D3 (125 atoms): 164 s on 16 vCPUs (AMD EPYC).", "r²SCAN+rVV10 relaxation of a slab in our DFT code, 5 runs (45 to 125 atoms): 60 to 2,049 s each on 16 vCPUs (AMD EPYC, Intel Xeon).", "r²SCAN+rVV10 single point of a slab in our DFT code, 2 runs (125 atoms): 691 to 700 s each on 60 vCPUs (AMD EPYC).", "r²SCAN+rVV10 single point of a slab in our DFT code, 3 runs (45 to 80 atoms): 61 to 398 s each on 16 vCPUs (AMD EPYC)."]}